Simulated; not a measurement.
{"formula": "Cu2MgSiSe4", "space_group": "Pmn2_1", "property": "Pockels effect", "method": {"name": "r²SCAN perturbation theory for χ⁽²⁾, the Raman tensors, the Born charges and the vibrations at Γ, in a clamped cell at 0 K and at low optical frequency", "program": "The DFT code, with our own scripts for combining those by Veithen, Gonze and Ghosez's formula", "known_error": "In our tests on three crystals whose gaps in r²SCAN are under 1.5 eV, CdSe's r was 0.9 times the measured one, GaAs's 1.4 times, and CuCl's had the wrong sign."}, "notes": ["r is in Voigt's notation, with x, y and z along a, b and c. Symmetry gives the entries that aren't listed, and all change sign in the inverted crystal.", "Each largest value is over all polarisations of the light and directions of the field. The field's sense, which isn't given, is the one that makes r positive, and its parts' signs follow that.", "A field E changes the refractive index n by −n³rE/2.", "Where copper's 3d shell is filled, it lies too high in r²SCAN, which tends to make the gap far too narrow, so the electrons' response may be several times too large.", "The remaining notes are on the crystal's structure and ground state.", "r²SCAN puts Cu's and Ag's filled d levels too high, so such a compound's gap is typically 0.6 to 1.1 eV too narrow, and can close."], "structure": {"cell": {"a": 7.955, "b": 6.782, "c": 6.514}, "sites": [["Cu", "4b", 0.2475, 0.1769, 0], ["Mg", "2a", 0, 0.3461, 0.4891], ["Si", "2a", 0, 0.6764, 0.9915], ["Se", "2a", 0, 0.3532, 0.887], ["Se", "2a", 0, 0.6966, 0.3441], ["Se", "4b", 0.2315, 0.8408, 0.8679]], "relaxed_in": "r²SCAN", "starting_structure": "a measured one from the Crystallography Open Database"}, "values": {"largest_r_pm_per_V": 1.46, "largest_n3r_pm_per_V": 28.5, "largest_n3r_over_the_permittivity_along_the_field_pm_per_V": 3.07, "of_the_largest_r": {"light_polarised": "along c", "field": "along c", "electrons_part_pm_per_V": 1.17, "ions_part_pm_per_V": 0.29, "clamped_permittivity_along_the_field": 9.28, "vibrations_that_give_most": [{"frequency_cm-1": 195, "part_pm_per_V": 0.63, "kinetic_energy": "70% on Se and 28% on Cu"}]}, "r_pm_per_V": {"r33": -1.46, "r23": 0.82, "r42": 0.59, "r13": -0.14, "r51": 0.11}, "electrons_parts_pm_per_V": {"r33": -1.17, "r23": 0.38, "r42": 0.38, "r13": -0.18, "r51": -0.17}, "ions_parts_pm_per_V": {"r33": -0.29, "r23": 0.43, "r42": 0.21, "r13": 0.03, "r51": 0.27}, "refractive_indices_for_light_polarised": {"along a": 2.587, "along b": 2.684, "along c": 2.69}}, "ground_state": {"method": "r²SCAN", "program": "dft", "energy_above_hull_meV_per_atom": 14, "magnetic_order": "none"}, "notes_on_the_results": {"notes": ["The electrons' response keeps r²SCAN's own gap, which is about 1.3 eV on its k-mesh, though a mesh can miss the band edges. The cell is clamped, as above its acoustic resonances, so the part that a piezoelectric strain adds is left out.", "The product n³r is largest for about the same light and field as r.", "The ratio of n³r to the clamped permittivity along the field is largest for about the same light and field as r."]}, "run_times": {"this_property": ["r²SCAN DFPT Raman tensors and χ⁽²⁾ with their ground state (16 atoms, 48 k-points, 800-point k-mesh for the field's response in a reduced basis): 2.0 h on 16 vCPUs (Intel Xeon).", "r²SCAN DFPT Γ-point phonons, permittivity and Born charges with their ground state (16 atoms, 72 k-points, 800-point k-mesh for the field's response in a reduced basis): 28 min on 16 vCPUs (Intel Xeon).", "Together these used 40 vCPU-hours."]}}